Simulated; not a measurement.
{"formula": "C13H8Cl2O", "space_group": "C2/c", "property": "relaxed structure and formation energy", "method": {"name": "r²SCAN+rVV10", "program": "dft", "known_error": "On molecular and organic crystals with hydrogen in our tests, none with a Hubbard U, it put 14 formation energies 0.1 eV per atom below their measured enthalpies, and made volumes 5% too small, on average. Its competing phases and elements may have used any of our builds. Put on one zero, their energies agreed within 0.13 meV per atom in nine of ten, but about one magnetic run in fifty ended in another state."}, "notes": ["The hull is built from a list of measured and predicted phases of these elements, in the same method. Most of those were relaxed by a learned potential and then loosely by DFT, which in a few left the potential's cell as it was.", "The formation energy leaves out zero-point energy, which matters with so much hydrogen.", "The cohesive energy is relative to free atoms, and not to free molecules.", "An organic compound can lie far above the hull and still keep, since its bonds change only over high barriers.", "The groups are judged by their atoms' distances, and leave out bonds to metals.", "A label such as C1 counts that element's sites, in the structure's order.", "The formation energy is relative to graphite, H₂ molecules, O₂ molecules and Cl₂ molecules.", "Our list of phases has no other structure of this formula, so none was compared.", "In a crystal of molecules, the gap in r²SCAN+rVV10 was typically 35 to 45% narrower than by G₀W₀ in our tests."], "structure": {"cell": {"a": 24.245, "b": 5.984, "c": 7.226, "beta": 97.33}, "sites": [["C", "4e", 0, 0.0118, 0.25], ["C", "8f", 0.0531, 0.1371, 0.2922], ["C", "8f", 0.0549, 0.3495, 0.3726], ["C", "8f", 0.1031, 0.0362, 0.2589], ["C", "8f", 0.1047, 0.4622, 0.4161], ["C", "8f", 0.1533, 0.1478, 0.2991], ["C", "8f", 0.1534, 0.3615, 0.3761], ["H", "8f", 0.017, 0.4291, 0.4016], ["H", "8f", 0.1019, 0.1295, 0.6978], ["H", "8f", 0.1056, 0.3726, 0.9773], ["H", "8f", 0.1918, 0.0722, 0.2698], ["O", "4e", 0, 0.8068, 0.25], ["Cl", "8f", 0.2149, 0.4891, 0.9183]], "relaxed_in": "r²SCAN+rVV10", "before_relaxation": {"source": "a measured one from the Crystallography Open Database", "space_group": "C2/c", "cell": {"a": 24.352, "b": 6.064, "c": 7.457, "beta": 97.45}, "sites": [["C", "4e", 0, 0.0162, 0.25], ["C", "8f", 0.0532, 0.14, 0.2922], ["C", "8f", 0.0552, 0.3485, 0.372], ["C", "8f", 0.1028, 0.0428, 0.2568], ["C", "8f", 0.105, 0.4589, 0.4141], ["C", "8f", 0.1527, 0.1522, 0.2964], ["C", "8f", 0.153, 0.3594, 0.3734], ["H", "8f", 0.0227, 0.416, 0.4017], ["H", "8f", 0.1003, 0.103, 0.6993], ["H", "8f", 0.1061, 0.41, 0.9661], ["H", "8f", 0.1866, 0.103, 0.2656], ["O", "4e", 0, 0.8162, 0.25], ["Cl", "8f", 0.2147, 0.4924, 0.9169]]}}, "values": {"formation_energy_eV_per_atom": -0.088, "energy_above_hull_meV_per_atom": 220, "cohesive_energy_eV_per_atom": 5.27, "band_gap_eV": 2.93, "gap_is_direct": true, "least_direct_gap_eV": 2.93, "density_g_per_cm3": 1.6, "volume_Å3_per_atom": 10.83, "magnetic_order": "none", "covalent_groups_of_non_metals_per_formula_unit": {"C13H8Cl2O": 1}, "dimensions_of_bonding": 0, "is_polar": false, "nearest_neighbours_Å": {"C–H": 1.08, "C–O": 1.23, "C–C": 1.38, "C–Cl": 1.73}, "neighbours": {"C1": "1 O at 1.23 Å and 2 C at 1.49 Å", "C2": "3 C (2 at 1.40 and 1 at 1.49 Å)", "C3, C4, C5 and C6": "1 H at 1.08 Å and 2 C at 1.38 to 1.40 Å (C–C–C 119 to 121°)", "C7": "2 C at 1.39 Å (122° apart) and 1 Cl at 1.73 Å", "H1, H2, H3 and H4": "1 C at 1.08 Å", "O": "1 C at 1.23 Å", "Cl": "1 C at 1.73 Å"}, "lowest_mixture_of_other_formulas": [{"formula": "C", "share_of_atoms": 0.5}, {"formula": "CH4", "space_group": "I-43m", "share_of_atoms": 0.208, "formation_energy_eV_per_atom": -0.258, "structure_is_from": "the Materials Project"}, {"formula": "(H3O)Cl", "space_group": "R3m", "share_of_atoms": 0.208, "formation_energy_eV_per_atom": -0.969, "structure_is_from": "the Materials Project"}, {"formula": "HCl", "space_group": "Cmc2_1", "share_of_atoms": 0.083, "formation_energy_eV_per_atom": -0.632, "structure_is_from": "the Materials Project"}], "energy_above_that_mixture_meV_per_atom": 220}, "measured": ["Measured at 164 K: a = 24.352 Å, b = 6.064 Å, c = 7.457 Å and β = 97.45° (Mitkevich et al., Acta Crystallographica B, 1999; COD 2105590). The relaxed volume is 4.8% smaller. In the measured cell, the relaxed fractional coordinates put every atom but H within 0.06 Å of its measured place, and every H within 0.25 Å. A measured place of H is often rough, above all where it was found with X-rays, which hardly see H and put it too near the atom that it is bonded to.", "Measured: volume 11.50 Å³/atom (diffraction)."], "notes_on_the_results": {"notes": ["DFT reaches this structure both by itself and after a learned potential has taken the relaxation's first steps. No distortion of lower symmetry was looked for, except any that an order of spins or orbitals brings, so the crystal may be unstable against one.", "The strongest bonds, judged by their lengths, form separate C₁₃H₈OCl₂ groups, and the shortest contact between those is H–H at 1.93 Å. Between atoms other than H it is C–O at 3.12 Å.", "No moments survive from a start with parallel spins.", "The band gap is direct, at the zone-boundary point k = (1, 0, 0). The valence bands are as high at Γ, to within 0.01 eV. Here k is in the reciprocal axes of the conventional cell."]}, "run_times": {"relaxation_and_ground_state": ["The learned potential PET-MAD, first guess at the structure, which DFT may not use (48 atoms): 20 s on 4 vCPUs (Intel Xeon).", "r²SCAN+rVV10 single point, 2 runs (48 atoms, 25 k-points, spin-polarised): 12 to 13 s each on 16 vCPUs (Intel Xeon).", "r²SCAN+rVV10 relaxation, 5 runs (48 atoms): from 9 s (25 k-points, 2 steps) to 41 s (25 k-points, 12 steps) on 16 vCPUs, summing to 89 s.", "r²SCAN+rVV10 single point with band energies, 2 runs (48 atoms, 25 k-points): 6 s (bands at 12 k-points) and 10 s (bands at 55 k-points) on 16 vCPUs (AMD EPYC).", "Together these used 36 vCPU-minutes."]}}